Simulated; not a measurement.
{"formula": "SrAgO2", "space_group": "C2/m", "property": "refractive index and optical absorption", "method": {"name": "r²SCAN by independent particles, moved to HSE06's gap, without excitons, local fields, phonons or spin–orbit coupling", "program": "dft", "known_error": "In our tests on 54 crystals with direct gaps over 1.2 eV, it missed the refractive index measured below the gap by 3% on average, while Abbe numbers were about a quarter too high, and absorption near the edge was often only half the measured."}, "notes": ["Coordinates of k are in the reciprocal axes of the conventional cell."], "structure": {"cell": {"a": 7.23, "b": 9.511, "c": 3.586, "beta": 90.76}, "sites": [["Ag", "2a", 0, 0, 0], ["Ag", "2b", 0, 0.5, 0], ["Sr", "4f", 0.25, 0.25, 0.5], ["O", "4g", 0, 0.2168, 0], ["O", "4i", 0.2488, 0, 0.2821]], "relaxed_in": "r²SCAN", "starting_structure": "a calculated one from the Materials Project"}, "values": {"refractive_index_at_long_wavelengths": 2.76, "electronic_permittivity": 7.97, "refractive_index_at_589_nm": 3.01, "refractive_index_at_589_nm_by_polarisation": {"along b": 3.9, "at 9° from c": 2.17, "nearly perpendicular to the bc plane": 2.88}, "birefringence_at_long_wavelengths": 1.406, "birefringence_at_589_nm": 1.723, "abbe_number": null, "onset_of_direct_absorption_at_1_per_μm_eV": 1.65, "onset_above_band_gap_eV": 0.1, "onset_of_direct_absorption_at_10_per_μm_eV": 1.71, "direct_absorption_at_589_nm_per_μm": 42, "efficiency_of_an_ideal_solar_cell_0.5_μm_thick_by_direct_absorption_percent": 27.6}, "ground_state": {"method": "r²SCAN", "program": "dft", "energy_above_hull_meV_per_atom": 14, "magnetic_order": "none"}, "notes_on_the_results": {"notes": ["Every transition is moved up by 0.69 eV, which makes the least direct gap 1.65 eV, as in HSE06. The band gap in HSE06 is 1.56 eV, and without phonons nothing is absorbed between the two.", "The transition across r²SCAN's least direct gap, at a point near k = (0.27, 0.58, −0.38), is allowed: its Kane energy 2|p|²/m is 1.34 eV, as a mean over polarisations.", "Some polarisation reaches 1 per μm at 1.65 eV, and at 2.07 eV all of them do, a spread of 0.41 eV. The first polarisation lies along b and the last at 39° from c, 90° apart.", "Up to 9 eV, the mean ε₂, smoothed by 0.1 eV, has peaks of 16 at 1.9 eV, 5.6 at 3.1 eV and 3.1 at 7.8 eV.", "Light of 589 nm lies above the direct gap, so the index there is the real part of a complex one, which we haven't tested and which can change fast with the wavelength. The mean index doesn't rise from 656 nm to 486, where it is 3.67 and 2.10, so it has no Abbe number.", "The mean indices, the absorption, its onsets and the efficiency are from n and k averaged over the three principal polarisations, whose permittivities are the eigenvalues of the complex tensor. The electronic permittivity is the mean of those eigenvalues in the static limit, and so needn't be the mean index squared. At 589 nm the three polarisations have indices of 2.29, 2.84 and 3.90, and coefficients 4πk/λ of 2.4, 22 and 101 per μm. The principal polarisations aren't all linear here, so their indices differ from those of linear ones, which give the birefringence. The onsets that are given for single polarisations are for linear ones, which needn't be these. Where the polarisations differ much, a real film or powder can be far from their mean, depending on its grains' size and orientation. Strong transitions at lower photon energies push at least one polarisation's ε₁ near or below zero there. Local fields and those transitions' lifetimes would move and weaken that resonance, so the values at this wavelength are only rough.", "Sunlight (AM1.5G) offers 27.1 mA/cm² above the band gap of 1.56 eV, of which a film 500 nm thick on a mirror, with no reflection at its front, absorbs 23.9 by direct transitions. With only the radiative loss of a perfect absorber with that gap, a film's efficiency would be 27.6%.", "The onsets share the error of HSE06's gap. In our one test on a compound with trivalent Cu, Ag or Au, the mixed-valent AgO, HSE06's gap was a few tenths of an eV narrower than the measured one. But that measurement is probably of its wider, direct gap, so the test may show no error. HSE06 often overstates other metals' gaps between d levels.", "The remaining notes are on the crystal's structure and ground state.", "The crystal lies 14 meV per atom above another structure of this formula, one built by analogy with a form of CaAgO₂, in space group P4/mmm.", "At its size, the gap in r²SCAN is typically 20 to 40% too narrow, by our tests, and can be under half the real one."]}, "run_times": {"this_property": ["HSE06 single point with band energies (8 atoms, 128 k-points, bands at 5 k-points): 31 s on 16 vCPUs (Intel Xeon).", "r²SCAN single point with independent-particle optics (8 atoms, 250 k-points, 78 bands, k·p interpolation between the k-points): 96 s on 4 vCPUs (Intel Xeon).", "r²SCAN single point with independent-particle optics (8 atoms, 250 k-points, 1 k-point for the optics, 22 empty bands): 43 s on 4 vCPUs (Intel Xeon).", "Together these used 18 vCPU-minutes."]}}